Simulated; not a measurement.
{"formula": "Sr4GeI4", "space_group": "C2/m", "property": "relaxed structure and formation energy", "method": {"name": "r²SCAN+rVV10", "program": "our DFT code"}, "notes": ["A learned potential took the relaxation's first steps, and DFT finished it. No distortion of lower symmetry was looked for, except any that an order of spins or orbitals brings, so the crystal may be unstable against one.", "The values with spin–orbit coupling rest on a further run, with no atom moved. All the others leave it out. In our tests on six compounds, our DFT code and VASP differed by 0.01 eV per atom on average in the coupling's effect on the formation energy.", "The hull is built from a list of measured and predicted phases of these elements, in the same method. Most of those were relaxed by a learned potential and then loosely by DFT, which in a few left the potential's cell as it was.", "A label such as Sr1 counts that element's sites, in the structure's order.", "Our list of phases has no other structure of this formula, so none was compared."], "caution": "Some of these results are doubtful; see the notes after them.", "values": {"formation_energy_eV_per_atom": -1.574, "energy_above_hull_meV_per_atom": 0, "cohesive_energy_eV_per_atom": 3.54, "band_gap_eV": 0.64, "gap_is_direct": false, "least_direct_gap_eV": 0.7, "density_g_per_cm3": 4.28, "volume_Å3_per_atom": 40.14, "magnetic_order": "none", "formation_energy_with_spin_orbit_eV_per_atom": -1.562, "band_gap_with_spin_orbit_eV": 0.63, "least_direct_gap_with_spin_orbit_eV": 0.7, "dimensions_of_bonding": 3, "is_polar": false, "nearest_neighbours_Å": {"Sr–Ge": 3.02, "Sr–I": 3.35}, "neighbours": {"Sr1": "1 Ge at 3.02 Å and 5 I (2 at 3.35, 1 at 3.40 and 2 at 3.41 Å)", "Sr2": "2 Ge at 3.09 Å (98° apart) and 4 I (1 at 3.43, 1 at 3.46 and 2 at 3.51 Å)", "Ge": "6 Sr (2 at 3.02 and 4 at 3.09 Å) [octahedron, angles 82 to 98°]", "I1": "5 Sr (2 at 3.41, 1 at 3.46 and 2 at 3.51 Å)", "I2": "4 Sr (2 at 3.35, 1 at 3.40 and 1 at 3.43 Å)"}, "lowest_mixture_of_other_formulas": [{"formula": "Sr3GeI2", "space_group": "Fddd", "share_of_atoms": 0.667, "formation_energy_eV_per_atom": -1.362, "structure_is_by_analogy": true}, {"formula": "SrI2", "space_group": "Pnma", "share_of_atoms": 0.333, "formation_energy_eV_per_atom": -1.944, "structure_is_from": "the Materials Project"}], "energy_above_that_mixture_meV_per_atom": -18}, "structure": {"cell": {"a": 15.651, "b": 4.681, "c": 11.345, "beta": 119.62}, "sites": [["Sr", "4i", 0.1813, 0, 0.277], ["Sr", "4i", 0.417, 0, 0.0911], ["Ge", "2a", 0, 0, 0], ["I", "4i", 0.1928, 0, 0.7943], ["I", "4i", 0.3918, 0, 0.5812]], "relaxed_in": "r²SCAN+rVV10", "before_relaxation": {"source": "a calculated one from the Alexandria database", "space_group": "C2/m", "cell": {"a": 16.105, "b": 4.744, "c": 11.607, "beta": 120.08}, "sites": [["Sr", "4i", 0.1817, 0, 0.2729], ["Sr", "4i", 0.4204, 0, 0.0912], ["Ge", "2a", 0, 0, 0], ["I", "4i", 0.1963, 0, 0.8014], ["I", "4i", 0.3864, 0, 0.5855]]}}, "notes_on_the_results": {"notes": ["With a gap as narrow as this crystal's, r²SCAN+rVV10 can put the wrong valley lowest, as it does in Ge.", "Through its 5 I, Sr1 shares edges with 5 Sr, and corners with 7 Sr (Sr–I–Sr 79 to 173°). Through its 4 I, Sr2 shares edges with 3 Sr, and corners with 9 Sr (Sr–I–Sr 79 to 173°). That count leaves out Ge.", "The formation energy is relative to fcc Sr (ferromagnetic in r²SCAN+rVV10, unlike the real metal; the moments lower that metal by about 8 meV per Sr atom), diamond Ge and solid I₂.", "The relaxed crystal is itself among the listed phases, one from Alexandria.", "No moments survive from a start with parallel spins.", "The band gap is indirect, from Γ to the zone-boundary point k = (1, 0, 0). The least direct gap lies at the zone-boundary point k = (1, 0, 0). Here k is in the reciprocal axes of the conventional cell.", "At its size, the gap in r²SCAN+rVV10 is typically 20 to 40% too narrow, by our tests, and can be under half the real one."], "on_the_method": {"known_error": "On compounds with a large volume per atom in our tests, it missed measured formation enthalpies by 0.06 eV per atom and volumes by 1.7% on average. Its competing phases and elements may have used any of our builds. Put on one zero, their energies agreed within 0.13 meV per atom in nine of ten, but about one magnetic run in fifty ended in another state."}}, "run_times": {"relaxation_and_ground_state": ["The learned potential PET-MAD, first guess at the structure, which DFT may not use (9 atoms): 12 s on 4 vCPUs (AMD EPYC).", "Our DFT code, r²SCAN+rVV10 single point, 2 runs (9 atoms): 18 s (36 k-points) and 32 s (30 k-points, spin-polarised) on 4 vCPUs (Intel Xeon).", "Our DFT code, r²SCAN+rVV10 relaxation, 2 runs (9 atoms): 14 s (108 k-points, 2 steps) and 24 s (54 k-points, 6 steps) on 16 vCPUs (Intel Xeon).", "Our DFT code, r²SCAN+rVV10 single point with band energies, 2 runs (9 atoms, 81 k-points): 11 s (bands at 21 k-points) and 30 s (bands at 115 k-points) on 16 vCPUs (Intel Xeon).", "Our DFT code, r²SCAN+rVV10+SOC single point with band energies (9 atoms, 36 k-points, bands at 10 k-points): 8 s on 16 vCPUs (AMD EPYC).", "Together these used 27 vCPU-minutes."]}}